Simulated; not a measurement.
{"formula": "Y4Co7Si6", "space_group": "Im-3m", "property": "orbital make-up of the electronic states", "method": {"name": "r²SCAN, with Löwdin's projections of the states", "program": "our DFT code", "known_error": "In our tests on 61 crystals, our DFT code and VASP agreed within 0.05 eV on a centre and 1 point on a share nine times in ten, but another choice of orbitals often changes a share by 10 to 60% of itself, and typically moves a centre by 0.1 eV, or by 0.3 for an early metal's d and 0.7 for a metal's p."}, "notes": ["Our DFT code projects the states on free atoms' orbitals, made orthogonal by Löwdin's method, and our own script averages over energy, so counts and shares are approximate.", "A shell's centre is the mean energy of the middle 80% of its filled states, over all its element's atoms, and its marks are the means around their 10% and 90% points. Its count includes its share of the bonds, so a formally empty shell has one too.", "Energies are from the Fermi level, and states are counted down to −12 eV, or −17 for Y 4d and Si 3p. A shell may have gaps between its marks, so its centre is a mean and needn't be a level. Weight in a distant band can pull a mark far out, and the centre too.", "Densities of states are of both spins, and are converged to about 5%, except beside narrow peaks and in dips. Those at the Fermi level are averaged over about 0.1 eV, so beside a steep edge they take in its tail.", "The rest of the states lies in shells that aren't named, such as most elements' outer s, or in no orbital, as between the atoms. Most metals' empty p shells aren't projected on, so their neighbours' counts and shares take in part of that weight.", "The d shell of Y is wide enough to take in part of the neighbours' states, so its weight in the filled states and at the Fermi level can be too high.", "The remaining notes are on the crystal's structure and ground state.", "r²SCAN puts the magnetic metals Cr, Fe and Co too low in energy beside many of their compounds, so one that has been made can seem unstable, most of all where that element is among its competing phases.", "r²SCAN can give a metal moments that are too large, or that the real one lacks, and can choose the wrong order."], "values": {"filled_shells": {"Y 4d": {"electrons_per_atom": 2.3, "centre_eV": -2.67, "lower_mark_eV": -6.9, "upper_mark_eV": -0.6}, "Co 3d": {"electrons_per_atom": 8.0, "centre_eV": -1.57, "lower_mark_eV": -3.2, "upper_mark_eV": -0.5}, "Si 3p": {"electrons_per_atom": 3.0, "centre_eV": -3.21, "lower_mark_eV": -6.2, "upper_mark_eV": -0.9}}, "states_at_the_fermi_level_per_eV_per_atom": 0.61, "mean_states_per_eV_per_atom_in_ranges_from_the_fermi_level": {"−1.5 to 0 eV": 1.31, "−0.3 to 0 eV": 0.71, "0 to 0.3 eV": 0.45, "0 to 1.5 eV": 0.47}, "shares_at_the_fermi_level_percent": {"Co 3d": 47, "Si 3p": 20, "Y 4d": 20, "the rest": 12}, "states_at_the_fermi_level_per_eV_per_atom_of_its_element": {"Y 4d": 0.53, "Co 3d": 0.7, "Si 3p": 0.35}}, "structure": {"cell": {"a": 8.004}, "sites": [["Y", "8c", 0.25, 0.25, 0.25], ["Co", "2a", 0, 0, 0], ["Co", "12d", 0.25, 0, 0.5], ["Si", "12e", 0.3443, 0, 0]], "relaxed_in": "r²SCAN", "starting_structure": "a guess, made by putting other elements into a known structure and scaling its cell"}, "ground_state": {"method": "r²SCAN", "program": "our DFT code", "energy_above_hull_meV_per_atom": 136, "magnetic_order": "ferromagnetic"}, "notes_on_the_results": {"notes": ["Within 1.5 eV of the Fermi level the density of states, per eV and atom and averaged over about 0.1 eV, is highest (2.07) at −0.70 eV. It stays above half of that from −2.73 to −0.48 eV, which reaches beyond those 1.5 eV. Within 1.5 eV of the Fermi level it is lowest (0.18) at +0.35 eV."]}, "run_times": {"this_property": ["Our DFT code, r²SCAN single point with density of states (17 atoms, 7×7×7 k-mesh, 12×12×12 k-mesh for the density of states, spin-polarised): 74 s on 16 vCPUs (Intel Xeon)."]}}